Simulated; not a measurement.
{"conductor": "MoSi2 (C11b)", "space_group": "I4/mmm (139)", "shape": "a free-standing (001) film with both faces ending in Si that, as cut, lies 1.29 Å above the next layer, of Mo", "atoms_in_the_bare_cut's_repeat": "Mo2Si4", "cover_on_the_upper_face": "H", "nominal_thickness_nm_at_r²SCAN's_lattice": 0.78, "series": ["The (001) films of MoSi2 (C11b) with both faces ending in Si that, as cut, lies 1.29 Å above the next layer, of Mo, with H on the upper face", "Covers on the 0.78 nm (001) film of MoSi2 (C11b) with both faces ending in Si that, as cut, lies 1.29 Å above the next layer, of Mo"], "about": "The ballistic conductance counts the channels that are open along the current, with the atoms at rest. It's the most that this perfect periodic structure could pass, with ideal contacts, and isn't a resistivity: a real line conducts far less once it's longer than a mean free path, and roughness can scatter its surface's states most.", "method": "Plane-wave PAW DFT in VASP, in r²SCAN, PBEsol and RPBE, at 450 eV, with the datasets H, Si and Mo_pv, about 13 Å of vacuum and no dipole correction. The structure is r²SCAN's, and in PBEsol and RPBE it's scaled evenly to that method's own bulk volume, without being relaxed again. The self-consistent run, which gives the work function, has a Gaussian smearing of 0.06 eV, and k-points that span 60 Å or more. In its fixed potential we took the bands and their slopes at 492 k-points in r²SCAN, on a mesh that is 2 times as fine near the Fermi level. Our own script then continued each level linearly across its cell of that mesh, found the chemical potential at 300 K, and averaged the number of open channels over the electrons' energies. The bulk's values are calculated likewise, along the same direction. The nominal thickness is that of a layer that holds the conductor's atoms at the bulk's mean volume for an atom. The adsorption energy is over the bare film and half of a molecule of H2, at 0 K and with no zero-point energy, so a negative one binds. 1 fΩ m² is 10⁻¹⁵ Ω m², and one quantum is 77.5 µS.", "structure_found_by": "It's a flat cut through the crystal. It keeps r²SCAN's bulk lattice along its plane, in the shortest repeat. PBEsol relaxed all its atoms, both as cut and from a shaken start with no symmetry. The shaken one ended no lower, to within 4 meV, so r²SCAN then relaxed the other. Longer repeats and other packings weren't searched, so it needn't be the lowest form, and a real film might reconstruct or break up. One H atom in each repeat was then set on the upper face at 6 places in turn, and the whole film was shaken and relaxed in PBEsol. Those ended up to 1.37 eV apart, and r²SCAN relaxed the lowest, in any symmetry that it nearly had and that cost it no energy. Other coverages, other orders and starts beneath the face weren't tried. The cover has one atom in each repeat of the bare film, or 9.7 per nm². It's perfectly ordered, so it changes the bands but scatters nothing. Its atoms lie 3.2 Å apart, in rows that are 3.2 Å apart and run at 0° to [010] and 45° to [110]. r²SCAN's relaxation has 0.1 eV of smearing, and k-points that span 40 Å or more. With those it also tried a start with parallel moments and one with mixed signs. No moment of 0.1 μB stayed that lowers the cell by 3 meV, so the final runs start with no spin.", "tests": "Our sums gave free electrons' exact conductance within 1% in one, two and three dimensions, but they can miscount at a node or a small gap, usually upwards, unless the mesh there is very fine. Several metals' bulk conductances are within about 1% of those that a second code, our DFT code, gave by another method, and CoSi's and CuAl2's within 3%. A finer mesh moved most tested bulks' by at most about 1%. In seven films, of Cu, Ru, Mo, NiAl, MoP, CoSi and NbAs, a cutoff of 600 eV, 5 Å more vacuum, denser k-points or a finer mesh for the bands moved r²SCAN's conductance by at most 1.1%, its excess energy by 0.4% and its work function by 0.03 eV (0.7%). ", "lab_check": "The conductance hasn't been checked against measurements. The work functions missed our check, on 24 clean faces of ten elements, in films of 1.5 nm or more, against Derry, Kern and Worth's recommended values (as arXiv:1902.07811 quotes them). On average r²SCAN's were 0.28 eV (5.9%) off, PBEsol's 0.20 eV (4.2%) and RPBE's 0.41 eV (8.7%), mostly too low, where our mark was 5%. Their changes between faces were 38 to 43% off, against a mark of 35%, though about 89% had the right sign.", "doubts": ["Some of these results are doubtful; see the notes after them."], "results": {"r²SCAN": {"ballistic_conductance_along": {"[010]": {"in_quanta_of_2e2_over_h_per_nm_of_width": 5.84, "per_area_of_the_cross_section_per_fOhm_m2": 0.579, "the_bulk's_per_fOhm_m2": 0.108, "over_the_bulk's": 5.35, "over_the_bare_film's": 1.82, "quanta_with_the_chemical_potential_shifted_by_eV": {"-0.2": 5.2, "-0.1": 5.07, "+0.1": 6.26, "+0.2": 6.19}, "conductivity_over_the_bulk's_if_all_states_had_one_lifetime": 3.29}, "[110]": {"in_quanta_of_2e2_over_h_per_nm_of_width": 5.77, "per_area_of_the_cross_section_per_fOhm_m2": 0.572, "the_bulk's_per_fOhm_m2": 0.113, "over_the_bulk's": 5.08, "over_the_bare_film's": 1.76, "quanta_with_the_chemical_potential_shifted_by_eV": {"-0.2": 4.87, "-0.1": 4.77, "+0.1": 6.13, "+0.2": 5.84}, "conductivity_over_the_bulk's_if_all_states_had_one_lifetime": 3.29}}, "density_of_states_at_the_chemical_potential_per_eV_and_atom_of_the_conductor": 0.596, "the_bulk's_density_of_states": 0.0679, "mean_of_the_two_faces'_work_functions_eV": 4.66, "adsorption_energy_eV_per_atom": -0.59}, "PBEsol": {"lengths_scaled_by": 0.9975, "ballistic_conductance_along": {"[010]": {"in_quanta_of_2e2_over_h_per_nm_of_width": 7.48, "per_area_of_the_cross_section_per_fOhm_m2": 0.743, "the_bulk's_per_fOhm_m2": 0.118, "over_the_bulk's": 6.31, "over_the_bare_film's": 1.79, "quanta_with_the_chemical_potential_shifted_by_eV": {"-0.2": 4.86, "-0.1": 5.75, "+0.1": 7.41, "+0.2": 6.19}, "conductivity_over_the_bulk's_if_all_states_had_one_lifetime": 3.67}, "[110]": {"in_quanta_of_2e2_over_h_per_nm_of_width": 7.17, "per_area_of_the_cross_section_per_fOhm_m2": 0.712, "the_bulk's_per_fOhm_m2": 0.122, "over_the_bulk's": 5.85, "over_the_bare_film's": 1.73, "quanta_with_the_chemical_potential_shifted_by_eV": {"-0.2": 4.72, "-0.1": 5.3, "+0.1": 7.09, "+0.2": 5.8}, "conductivity_over_the_bulk's_if_all_states_had_one_lifetime": 3.67}}, "density_of_states_at_the_chemical_potential_per_eV_and_atom_of_the_conductor": 0.811, "the_bulk's_density_of_states": 0.0801, "mean_of_the_two_faces'_work_functions_eV": 4.59, "adsorption_energy_eV_per_atom": -0.57}, "RPBE": {"lengths_scaled_by": 1.0085, "ballistic_conductance_along": {"[010]": {"in_quanta_of_2e2_over_h_per_nm_of_width": 7.04, "per_area_of_the_cross_section_per_fOhm_m2": 0.692, "the_bulk's_per_fOhm_m2": 0.112, "over_the_bulk's": 6.2, "over_the_bare_film's": 2.04, "quanta_with_the_chemical_potential_shifted_by_eV": {"-0.2": 4.77, "-0.1": 5.33, "+0.1": 7.18, "+0.2": 6.03}, "conductivity_over_the_bulk's_if_all_states_had_one_lifetime": 3.64}, "[110]": {"in_quanta_of_2e2_over_h_per_nm_of_width": 6.72, "per_area_of_the_cross_section_per_fOhm_m2": 0.661, "the_bulk's_per_fOhm_m2": 0.116, "over_the_bulk's": 5.71, "over_the_bare_film's": 1.91, "quanta_with_the_chemical_potential_shifted_by_eV": {"-0.2": 4.57, "-0.1": 4.88, "+0.1": 6.83, "+0.2": 5.6}, "conductivity_over_the_bulk's_if_all_states_had_one_lifetime": 3.64}}, "density_of_states_at_the_chemical_potential_per_eV_and_atom_of_the_conductor": 0.789, "the_bulk's_density_of_states": 0.0802, "mean_of_the_two_faces'_work_functions_eV": 4.52, "adsorption_energy_eV_per_atom": -0.43}}, "agreement_on_the_conductance_per_area": {"[010]": {"range_across_methods_as_percent_of_their_mean": 24, "it_is": "above the bulk's in every method"}, "[110]": {"range_across_methods_as_percent_of_their_mean": 22, "it_is": "above the bulk's in every method"}}, "inside_the_film": {"about": "In r²SCAN. The shares of the conductance along [010] weigh each state by its projections on the atoms' spheres, which favour d orbitals.", "layers": 6, "spacings_of_the_top_layers_in_the_bulk_and_here_A": [[1.288, 1.328], [1.288, 1.261], [1.334, 1.278]], "the_cover": {"atoms_per_nm2": 9.7, "height_over_the_conductor's_highest_atom_A": 1.49, "bonds_within_1.25_times_its_shortest_A": {"Si": [1.49]}, "percent_of_the_conductance": 0.6}, "percent_of_the_conductance_by_layer_from_the_top": [["Si", 3.2], ["Mo", 45.1], ["Si", 1.9], ["Si", 2.6], ["Mo", 37.3], ["Si", 9.4]]}, "structure_in_r²SCAN": {"repeat_A": [[3.2033, 0.0, 0.0], [0.0, 3.2033, 0.0]], "currents'_directions": {"[010]": [1.0, 0.0, 0.0], "[110]": [0.707, -0.707, 0.0]}, "atoms_A": [["Si", 1.683, 1.685, 7.51], ["Mo", 0.081, 0.083, 8.705], ["Si", 1.683, 1.685, 10.01], ["Si", 0.081, 0.083, 11.288], ["Mo", 1.683, 1.685, 12.548], ["Si", 0.081, 0.083, 13.877], ["H", 0.081, 0.083, 15.37]]}, "notes_on_the_results": {"doubts": ["Of the bare film. In r²SCAN, PBEsol and RPBE the conductance changes by over half within 0.1 eV of the chemical potential, so a small error in the levels would move it much."]}, "run_times": ["r²SCAN relaxation of a bulk crystal, in VASP, 2 runs (3 atoms): 66 to 120 s each on 16 vCPUs (AMD EPYC).", "r²SCAN bands of a bulk crystal, in VASP (3 atoms): 1,870 s on 32 vCPUs (AMD EPYC).", "PBEsol relaxation of a bulk crystal, in VASP, 2 runs (3 atoms): 22 to 82 s each on 16 vCPUs (AMD EPYC).", "PBEsol bands of a bulk crystal, in VASP (3 atoms): 636 s on 32 vCPUs (AMD EPYC).", "RPBE relaxation of a bulk crystal, in VASP, 2 runs (3 atoms): 21 to 88 s each on 16 vCPUs (AMD EPYC).", "RPBE bands of a bulk crystal, in VASP (3 atoms): 575 s on 32 vCPUs (AMD EPYC).", "PBEsol relaxation of a film, in VASP, 9 runs (6 to 7 atoms): 36 to 472 s each on 16 vCPUs (AMD EPYC, Intel Xeon).", "r²SCAN relaxation of a film, in VASP, 2 runs (6 to 7 atoms): 68 to 275 s each on 16 vCPUs (AMD EPYC, Intel Xeon).", "r²SCAN single point of a film, in VASP, 5 runs (6 to 7 atoms): 83 to 242 s each on 16 vCPUs (AMD EPYC, Intel Xeon).", "r²SCAN bands of a film, in VASP, 2 runs (6 to 7 atoms): 638 to 933 s each on 16 vCPUs (Intel Xeon).", "r²SCAN single point of a bulk crystal, in VASP (3 atoms): 104 s on 16 vCPUs (Intel Xeon).", "PBEsol bands of a film, in VASP, 2 runs (6 to 7 atoms): 238 to 509 s each on 16 vCPUs (AMD EPYC).", "PBEsol single point of a bulk crystal, in VASP (3 atoms): 59 s on 16 vCPUs (Intel Xeon).", "RPBE bands of a film, in VASP, 2 runs (6 to 7 atoms): 397 to 421 s each on 16 vCPUs (AMD EPYC, Intel Xeon).", "RPBE single point of a bulk crystal, in VASP (3 atoms): 60 s on 16 vCPUs (Intel Xeon).", "r²SCAN relaxation of a molecule, in VASP, 2 runs (2 atoms): 26 to 31 s each on 16 vCPUs (AMD EPYC).", "r²SCAN single point of a molecule, in VASP (2 atoms): 12 s on 16 vCPUs (AMD EPYC).", "PBEsol single point of a film, in VASP (6 atoms): 58 s on 16 vCPUs (AMD EPYC).", "PBEsol relaxation of a molecule, in VASP, 2 runs (2 atoms): 6 to 11 s each on 16 vCPUs (AMD EPYC, Intel Xeon).", "PBEsol single point of a molecule, in VASP (2 atoms): 7 s on 16 vCPUs (AMD EPYC).", "RPBE single point of a film, in VASP (6 atoms): 66 s on 16 vCPUs (AMD EPYC).", "RPBE relaxation of a molecule, in VASP, 2 runs (2 atoms): 6 to 25 s each on 16 vCPUs (AMD EPYC).", "RPBE single point of a molecule, in VASP (2 atoms): 8 s on 16 vCPUs (AMD EPYC)."]}